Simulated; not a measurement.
{"material": "amorphous ScTaO₄ on SiGe", "family": "amorphous insulators on silicon, germanium and other cubic channels", "design": {"channel": "SiGe", "host": "Ta", "guest": "Sc", "share": 0.5, "nitrogen": 0}, "what": "one cell of amorphous ScTaO₄", "formula": "Sc17Ta17O68", "method": "Quenched from the melt with the learned potential PET-MAD, which also gave the vibrations, and relaxed with its cell in r²SCAN (our DFT code). The gap with vibrations is from one snapshot, so its difference from the gap at rest is noisy. A gap is at Γ. It passes over one filled level for every 20 anions, and up to as many empty ones that are spread over fewer than ten atoms. The optical permittivity is from r²SCAN in VASP.", "check_against_measurements": {"summary": "This method failed its check, against internal photoemission from one group on 12 channels and photoemission from seven groups on silicon. Between channels, a change in the insulator's conduction edge over the channel's valence edge was 0.68 eV off (root mean square), where 0.5 was allowed and predicting no change gives 0.70. A change of insulator was 0.69 eV off for electrons, against 0.64, and 0.87 for holes, against 0.92. Without silica, both were about twice as far off as predicting no change. Against internal photoemission, the conduction edges of insulators other than silica lay 0.5 eV too low on silicon, on average, and 0.5 eV too high on germanium. Barriers for holes were 0.7 eV too high on average, and Al₂O₃'s and HfO₂'s on silicon 0.9 to 2.3 eV too high. Nine of the alloy channels weren't compared, SiGe among them. The channel's gap, which the barrier for electrons subtracts, is unchecked, as are the density, the permittivity and the bonds.", "properties": {}}, "caveats": ["By our own rule, a cell is partly crystallised if its cations' strongest Bragg peak is over half a perfect crystal's. Glassy ones have 0.15 to 0.4 of it, and some lie between.", "The hybrid's gaps of these glasses can miss those of real films by about 2 eV either way. Silica's is 9.9 eV against a measured 8.9 (Afanas'ev and Stesmans, 2000)."], "quench_ps": 13.8, "partly_crystallised": false, "density_g_cm3": 5.708, "optical_permittivity_zz": 3.897, "gap_ev": {"r2scan": 4.114, "hse06": 5.227, "dielectric_dependent_pbe0": 6.058, "dielectric_dependent_pbe0_with_vibrations": 5.892}, "cations": {"Sc": {"anions_around": 5.941, "median_bond_angstrom": 2.124}, "Ta": {"anions_around": 5.882, "median_bond_angstrom": 1.986}}, "largest_force_left_ev_angstrom": 0.027, "structure_from_learned_potential": {"lattice_angstrom": [[11.291, 0.0, 0.0], [0.0, 11.291, 0.0], [0.0, 0.0, 11.291]], "sites_fractional": [["O", 0.9919, 0.8271, 0.0865], ["Sc", 0.5338, 0.4937, 0.3116], ["Sc", 0.6852, 0.0654, 0.298], ["O", 0.7026, 0.8255, 0.9512], ["Sc", 0.6368, 0.6175, 0.5506], ["O", 0.8198, 0.562, 0.3348], ["O", 0.2121, 0.1542, 0.5671], ["Sc", 0.2228, 0.5957, 0.3764], ["O", 0.723, 0.332, 0.6495], ["O", 0.9635, 0.4572, 0.8155], ["Ta", 0.0162, 0.9444, 0.9584], ["O", 0.319, 0.1162, 0.3679], ["O", 0.2753, 0.7915, 0.7595], ["O", 0.7592, 0.077, 0.7117], ["O", 0.1953, 0.4179, 0.375], ["Ta", 0.3296, 0.1745, 0.6982], ["O", 0.8578, 0.0905, 0.2566], ["O", 0.6402, 0.4803, 0.1448], ["Ta", 0.5917, 0.8102, 0.0946], ["O", 0.8588, 0.0269, 0.9891], ["O", 0.1235, 0.3623, 0.9323], ["Sc", 0.6456, 0.2084, 0.7603], ["O", 0.3006, 0.1265, 0.8576], ["O", 0.5767, 0.6009, 0.7226], ["O", 0.9235, 0.6001, 0.1406], ["O", 0.0785, 0.4527, 0.5833], ["O", 0.9184, 0.8337, 0.8606], ["O", 0.9405, 0.121, 0.5439], ["O", 0.5357, 0.6881, 0.9875], ["O", 0.3529, 0.1134, 0.0892], ["Ta", 0.9181, 0.1486, 0.7121], ["Ta", 0.1671, 0.7195, 0.6555], ["Ta", 0.5252, 0.0784, 0.0465], ["O", 0.4858, 0.2133, 0.6814], ["O", 0.0051, 0.6892, 0.6226], ["O", 0.3535, 0.0038, 0.6745], ["O", 0.2674, 0.6748, 0.5338], ["Ta", 0.8109, 0.4659, 0.2034], ["O", 0.6079, 0.4481, 0.4719], ["Sc", 0.4528, 0.7527, 0.3753], ["O", 0.0615, 0.1074, 0.0382], ["O", 0.6088, 0.6556, 0.3632], ["O", 0.0394, 0.6006, 0.3615], ["O", 0.1249, 0.4953, 0.1349], ["O", 0.7305, 0.7428, 0.16], ["Ta", 0.6378, 0.3548, 0.026], ["Sc", 0.7598, 0.7557, 0.3513], ["O", 0.2672, 0.3324, 0.726], ["O", 0.7957, 0.7004, 0.5204], ["Ta", 0.0291, 0.7186, 0.2322], ["Sc", 0.8571, 0.7167, 0.9989], ["O", 0.3542, 0.8944, 0.4521], ["Ta", 0.7976, 0.4408, 0.7916], ["Ta", 0.1152, 0.3599, 0.2466], ["O", 0.4957, 0.8263, 0.2254], ["Sc", 0.7572, 0.9603, 0.8525], ["O", 0.0479, 0.2387, 0.337], ["O", 0.6457, 0.982, 0.1215], ["Ta", 0.6019, 0.7226, 0.8285], ["Ta", 0.1243, 0.4203, 0.7435], ["O", 0.9489, 0.3591, 0.1634], ["O", 0.1027, 0.9944, 0.3772], ["O", 0.3903, 0.5925, 0.328], ["O", 0.1552, 0.8839, 0.5855], ["Ta", 0.377, 0.2001, 0.2445], ["Sc", 0.2077, 0.1953, 0.9973], ["O", 0.4387, 0.3446, 0.288], ["O", 0.7139, 0.8187, 0.7309], ["Sc", 0.8514, 0.7135, 0.7103], ["O", 0.2299, 0.2725, 0.1642], ["Ta", 0.0097, 0.4803, 0.0051], ["Sc", 0.402, 0.8359, 0.6259], ["O", 0.6415, 0.3824, 0.8608], ["Sc", 0.8957, 0.1581, 0.1024], ["Sc", 0.053, 0.2789, 0.5092], ["Sc", 0.9247, 0.0001, 0.3926], ["O", 0.5222, 0.7519, 0.5415], ["O", 0.1798, 0.5761, 0.7554], ["O", 0.4884, 0.8376, 0.7881], ["O", 0.461, 0.9312, 0.9994], ["Sc", 0.9284, 0.5561, 0.5006], ["O", 0.0167, 0.628, 0.9455], ["O", 0.7332, 0.2362, 0.0767], ["Ta", 0.727, 0.3261, 0.4765], ["O", 0.997, 0.0379, 0.7988], ["O", 0.6121, 0.0933, 0.8998], ["O", 0.8282, 0.4487, 0.0008], ["O", 0.8372, 0.2648, 0.8191], ["Sc", 0.3361, 0.9324, 0.8592], ["O", 0.8915, 0.3703, 0.4809], ["O", 0.8118, 0.534, 0.6521], ["O", 0.7443, 0.3484, 0.2994], ["O", 0.04, 0.2654, 0.697], ["O", 0.7456, 0.9303, 0.3859], ["O", 0.1761, 0.9223, 0.9344], ["O", 0.5011, 0.269, 0.0286], ["Ta", 0.225, 0.9994, 0.4814], ["O", 0.9405, 0.819, 0.3266], ["O", 0.7734, 0.6191, 0.8559], ["O", 0.6796, 0.1744, 0.4457], ["O", 0.1877, 0.7338, 0.2548], ["O", 0.5303, 0.131, 0.2224]]}, "structure_after_r2scan": {"lattice_angstrom": [[11.714, 0.241, -0.314], [0.241, 10.709, -0.272], [-0.314, -0.272, 11.448]], "sites_fractional": [["O", 0.9898, 0.8208, 0.0917], ["Sc", 0.5464, 0.4924, 0.314], ["Sc", 0.6952, 0.0709, 0.2899], ["O", 0.6915, 0.8343, 0.9328], ["Sc", 0.6484, 0.6475, 0.5527], ["O", 0.8468, 0.5451, 0.3338], ["O", 0.2022, 0.1575, 0.5645], ["Sc", 0.2568, 0.6443, 0.3781], ["O", 0.7118, 0.3274, 0.6483], ["O", 0.9588, 0.4539, 0.8067], ["Ta", 0.0243, 0.9389, 0.9718], ["O", 0.3159, 0.102, 0.3614], ["O", 0.249, 0.8132, 0.7536], ["O", 0.7628, 0.0529, 0.7412], ["O", 0.2533, 0.4535, 0.3649], ["Ta", 0.32, 0.1592, 0.7014], ["O", 0.8667, 0.0973, 0.2841], ["O", 0.6651, 0.4873, 0.1174], ["Ta", 0.5938, 0.8209, 0.0775], ["O", 0.8799, 0.0401, 0.02], ["O", 0.1141, 0.3547, 0.9386], ["Sc", 0.6413, 0.2044, 0.7491], ["O", 0.2872, 0.0949, 0.8477], ["O", 0.5652, 0.5871, 0.7056], ["O", 0.8953, 0.5892, 0.1295], ["O", 0.0708, 0.4321, 0.5799], ["O", 0.9023, 0.841, 0.8736], ["O", 0.9226, 0.0857, 0.5572], ["O", 0.5383, 0.6898, 0.9734], ["O", 0.3575, 0.1367, 0.0818], ["Ta", 0.9167, 0.1248, 0.7222], ["Ta", 0.1574, 0.7167, 0.6532], ["Ta", 0.5244, 0.107, 0.055], ["O", 0.4735, 0.1912, 0.7066], ["O", 0.9981, 0.6906, 0.6273], ["O", 0.3418, 0.9952, 0.6163], ["O", 0.2739, 0.6557, 0.5586], ["Ta", 0.814, 0.446, 0.1992], ["O", 0.6055, 0.467, 0.4811], ["Sc", 0.4798, 0.7799, 0.3564], ["O", 0.0783, 0.1002, 0.0587], ["O", 0.6245, 0.6616, 0.3534], ["O", 0.0645, 0.5782, 0.3504], ["O", 0.1056, 0.5263, 0.1348], ["O", 0.7314, 0.756, 0.1459], ["Ta", 0.6611, 0.343, 0.01], ["Sc", 0.7746, 0.7388, 0.3361], ["O", 0.2529, 0.3205, 0.7419], ["O", 0.8079, 0.7013, 0.5085], ["Ta", 0.0378, 0.6978, 0.2148], ["Sc", 0.843, 0.7213, 1.0], ["O", 0.3233, 0.8478, 0.4235], ["Ta", 0.7929, 0.4374, 0.7833], ["Ta", 0.1295, 0.4118, 0.274], ["O", 0.5047, 0.8506, 0.2039], ["Sc", 0.7557, 0.9959, 0.9088], ["O", 0.0629, 0.2934, 0.3548], ["O", 0.6593, 0.003, 0.1042], ["Ta", 0.5938, 0.7144, 0.812], ["Ta", 0.1091, 0.4131, 0.7382], ["O", 0.9611, 0.3587, 0.161], ["O", 0.0838, 0.0385, 0.3937], ["O", 0.4103, 0.6176, 0.3187], ["O", 0.1444, 0.8691, 0.5531], ["Ta", 0.3671, 0.2051, 0.2522], ["Sc", 0.2015, 0.2015, 0.0069], ["O", 0.4445, 0.34, 0.3071], ["O", 0.6942, 0.78, 0.7015], ["Sc", 0.8527, 0.7171, 0.7198], ["O", 0.2243, 0.2886, 0.1767], ["Ta", 0.9939, 0.4713, 0.9995], ["Sc", 0.3872, 0.8105, 0.6137], ["O", 0.6437, 0.3825, 0.8497], ["Sc", 0.9293, 0.1647, 0.1462], ["Sc", 0.0353, 0.2338, 0.5109], ["Sc", 0.9223, 0.9718, 0.4013], ["O", 0.5229, 0.777, 0.5296], ["O", 0.1648, 0.5752, 0.7594], ["O", 0.4667, 0.8264, 0.7788], ["O", 0.4755, 0.9518, 0.9843], ["Sc", 0.9277, 0.5477, 0.501], ["O", 0.994, 0.627, 0.9466], ["O", 0.768, 0.2591, 0.1127], ["Ta", 0.7182, 0.3308, 0.476], ["O", 0.0115, 0.0271, 0.8187], ["O", 0.6339, 0.1494, 0.9259], ["O", 0.8329, 0.422, 0.9745], ["O", 0.8386, 0.2568, 0.8106], ["Sc", 0.3262, 0.91, 0.885], ["O", 0.8773, 0.3507, 0.4863], ["O", 0.8128, 0.5352, 0.6482], ["O", 0.71, 0.37, 0.3056], ["O", 0.029, 0.2449, 0.6976], ["O", 0.7495, 0.9235, 0.3698], ["O", 0.1786, 0.8948, 0.9633], ["O", 0.5187, 0.2958, 0.0538], ["Ta", 0.2238, 0.993, 0.4706], ["O", 0.9481, 0.7947, 0.3225], ["O", 0.7643, 0.6141, 0.8547], ["O", 0.67, 0.1729, 0.4415], ["O", 0.1809, 0.7488, 0.2461], ["O", 0.5215, 0.1223, 0.2249]]}, "run_times": ["r²SCAN and HSE06 on the channel's crystal in our DFT code (8 atoms): 40 s on 16 vCPUs (AMD EPYC).", "melt, quench and vibrations of the glass with PET-MAD, 6 runs (102 atoms): 1,487 to 1,581 s each on 4 vCPUs (AMD EPYC).", "r²SCAN relaxation of the glass in our DFT code, 6 runs (102 atoms): 207 to 460 s each on 16 vCPUs (AMD EPYC).", "levels of the glass in our DFT code, once with HSE06 and twice with dielectric-dependent PBE0, 6 runs (102 atoms): 228 to 411 s each on 16 vCPUs (AMD EPYC).", "melt and quench of the insulator on the channel with PET-MAD, 10 runs (224 atoms): 568 to 1,535 s each on 16 vCPUs (AMD EPYC, Intel Xeon).", "r²SCAN relaxation of the stack in our DFT code, 10 runs (224 atoms): 166 to 635 s each on 16 vCPUs (AMD EPYC, Intel Xeon)."]}